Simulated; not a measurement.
{"material": "amorphous Hf₅₈Al₄₂ oxide", "family": "optical oxide films and glasses", "design": {"base": "Hf", "second": "Al", "second_percent": 42, "third": null, "third_percent": 0, "fourth": null, "fourth_percent": 0}, "nominal_atomic_percent": {"Al": 15.05, "Hf": 20.79, "O": 64.16}, "method": "One cell of this glass, which learned potentials quenched from the melt and DFT then relaxed. One cell's values scatter about the glass's. Springs kept the hot anions from pairing. So fast a quench leaves more disorder than a real glass has, and the composition may really crystallise or unmix. VASP then calculated the cells in r²SCAN+rVV10 at one k-point, without spin. A cell counts as relaxed if no force is over 0.15 eV/Å. A learned potential proposes how the ions follow a strain or a field, and directions in which it slides are pinned. That can leave one cell's modulus a fifth too high. The moduli are Voigt's averages, an upper bound. Neighbours are counted within 1.32 times the cation's usual distance to its three nearest anions, and their means are over the cations. The mean bond length averages each kind of bond's median. The formation energy is from the elements' crystals and molecules, whose runs had their own cutoff and k-meshes, with no correction. The electrons' responses are plain r²SCAN's. The spectrum is of independent electrons on a finer mesh, with the empty bands raised by HSE06's shift. Tauc's line is fitted where α is 30,000 to 200,000 per cm, and no gap is given where it ends well below the cells' lowest transitions. The index is at 633 nm, from ε∞ in a finite field, with that spectrum's dispersion.", "check_against_measurements": {"summary": "Against measurements on dense films and bulk glasses of oxides and oxynitrides, this method's mean error, and its root-mean-square error in a change, were: density 1% low and 5% (45 cases); Young's modulus 18% low and 21% (29 cases); index 1% high and 3% (34 cases); dielectric constant κ 3% low and 37% (76 cases); Tauc gap 13% low and 23% (31 cases, and 1 with no value). Over amorphous materials of all sorts, they were 1% high and 2% for 50 bond lengths, and 1% high and 13% for 53 coordination numbers. No formation energy or thermal conductivity was compared.", "properties": {"density": {"bar": "met", "least_change_taken_as_resolved": "12%"}, "Young's modulus": {"bar": "missed, with an error in a change of 21% (23% among films), against a bar of 11% and 64% for predicting no change", "least_change_taken_as_resolved": "26%"}, "refractive index": {"bar": "missed, with an error in a change of 4.1% among films, against a bar of 3.5% and 19% for predicting no change", "least_change_taken_as_resolved": "7%"}, "dielectric constant κ": {"bar": "missed, with an error in a change of 37% (45% among films), against a bar of 15% and 90% for predicting no change", "least_change_taken_as_resolved": "57%"}, "Tauc gap": {"bar": "missed, with an error in a change of 23%, against a bar of 9% and 39% for predicting no change", "least_change_taken_as_resolved": "26%"}, "mean bond length": {"bar": "missed, with an error in a change of 2.7% among films, against a bar of 2% and 22% for predicting no change", "least_change_taken_as_resolved": "4%"}, "mean coordination number": {"bar": "missed, with an error in a change of 13% (15% among films), against a bar of 10% and 69% for predicting no change", "least_change_taken_as_resolved": "17%"}}}, "atoms_in_the_cell": {"Al": 16, "Hf": 21, "O": 66}, "density_g_per_cm3": 7.237, "youngs_modulus_gpa": 141.789, "mean_coordination": 5.649, "mean_bond_length_angstrom": 2.002, "formation_energy_ev_per_atom": -3.522, "static_dielectric_constant": 14.38, "refractive_index": 1.942, "tauc_gap_ev": 5.759, "bulk_modulus_gpa": 117.003, "shear_modulus_gpa": 54.617, "electronic_dielectric_constant": 3.679, "hse06_gap_between_levels_at_gamma_ev": 5.433, "failures": [], "structure_from_the_learned_potential": {"cubic_cell_side_angstrom": 10.655, "positions_angstrom": {"Al": [[5.259, 2.914, 3.852], [1.001, 9.649, 9.918], [10.122, 2.342, 10.506], [6.933, 1.881, 6.374], [3.071, 4.936, 7.315], [0.11, 2.04, 3.101], [6.539, 9.532, 7.168], [3.605, 1.911, 6.3], [7.825, 2.45, 3.232], [1.717, 2.403, 8.518], [6.133, 4.884, 5.948], [10.053, 2.01, 5.91], [4.995, 1.325, 8.67], [8.951, 4.864, 4.773], [0.784, 9.284, 2.469], [9.734, 0.667, 8.086]], "Hf": [[7.798, 3.716, 8.741], [8.467, 10.227, 4.45], [5.437, 3.194, 0.392], [8.711, 7.28, 6.802], [5.375, 6.373, 8.83], [1.535, 7.317, 4.78], [5.562, 8.312, 4.479], [5.869, 0.075, 2.292], [4.092, 5.882, 3.044], [2.718, 5.037, 10.419], [7.084, 5.578, 1.783], [8.975, 10.595, 1.108], [1.15, 10.029, 6.385], [6.461, 9.151, 10.167], [1.313, 7.234, 7.981], [8.667, 6.906, 10.063], [1.196, 4.119, 4.986], [2.746, 1.343, 0.715], [2.91, 0.306, 3.795], [0.167, 5.676, 2.262], [3.356, 8.505, 0.481]], "O": [[0.939, 2.082, 4.807], [7.641, 8.437, 8.174], [1.375, 9.448, 4.39], [7.003, 3.669, 6.837], [3.889, 2.056, 4.458], [5.273, 4.7, 1.876], [2.774, 3.527, 6.239], [3.265, 3.385, 0.766], [2.114, 4.096, 8.674], [7.483, 5.793, 8.522], [1.473, 1.09, 2.429], [9.583, 3.637, 9.516], [4.026, 0.952, 2.196], [5.116, 4.568, 4.498], [9.95, 3.835, 5.842], [1.751, 5.824, 6.371], [9.253, 1.847, 4.225], [6.704, 6.913, 0.061], [0.352, 3.792, 3.026], [4.564, 1.423, 10.432], [0.783, 7.516, 2.795], [8.116, 4.316, 3.248], [2.179, 5.44, 3.701], [6.309, 2.523, 9.244], [5.257, 1.716, 6.902], [4.81, 4.835, 9.876], [3.237, 1.645, 8.154], [5.898, 10.385, 8.594], [9.075, 6.205, 1.284], [2.312, 8.433, 6.76], [7.796, 0.722, 2.75], [2.561, 9.356, 2.124], [3.644, 7.443, 4.308], [1.632, 7.99, 9.862], [7.286, 4.21, 0.282], [7.715, 5.814, 5.648], [3.082, 6.27, 8.622], [0.194, 9.753, 0.784], [9.813, 9.878, 2.959], [8.556, 1.864, 7.343], [0.946, 5.272, 0.539], [9.988, 6.827, 8.523], [4.739, 8.121, 9.519], [0.466, 1.722, 7.474], [8.49, 8.788, 0.011], [6.948, 9.277, 3.34], [10.378, 5.875, 4.437], [9.376, 0.843, 9.833], [1.166, 2.022, 10.172], [3.39, 6.556, 1.182], [9.884, 0.104, 6.065], [0.268, 9.882, 8.34], [5.619, 8.249, 6.435], [8.207, 8.473, 5.385], [6.991, 0.143, 0.522], [4.855, 5.424, 7.055], [5.978, 6.778, 3.131], [0.004, 7.86, 6.283], [4.681, 10.015, 3.986], [9.716, 1.933, 1.531], [6.1, 2.401, 2.292], [2.606, 10.292, 10.248], [7.121, 0.088, 6.017], [6.737, 2.374, 4.662], [2.747, 0.4, 5.894], [5.164, 9.187, 1.12]]}}, "structure_relaxed_by_dft": {"cubic_cell_side_angstrom": 10.631, "positions_angstrom": {"Al": [[5.245, 2.904, 3.822], [0.994, 9.61, 9.894], [10.092, 2.365, 10.495], [6.911, 1.875, 6.355], [3.062, 4.923, 7.295], [0.103, 2.026, 3.103], [6.54, 9.496, 7.159], [3.6, 1.907, 6.308], [7.816, 2.448, 3.209], [1.704, 2.41, 8.509], [6.113, 4.866, 5.915], [10.024, 1.997, 5.905], [4.984, 1.305, 8.664], [8.928, 4.851, 4.756], [0.801, 9.282, 2.475], [9.7, 0.655, 8.078]], "Hf": [[7.77, 3.72, 8.716], [8.44, 10.207, 4.434], [5.425, 3.187, 0.372], [8.677, 7.25, 6.79], [5.347, 6.387, 8.763], [1.552, 7.31, 4.777], [5.584, 8.287, 4.491], [5.843, 0.081, 2.281], [4.081, 5.876, 3.033], [2.728, 5.035, 10.391], [7.058, 5.584, 1.761], [8.957, 10.565, 1.11], [1.143, 10.021, 6.373], [6.46, 9.131, 10.149], [1.294, 7.204, 7.955], [8.651, 6.888, 10.036], [1.196, 4.106, 4.973], [2.739, 1.327, 0.715], [2.909, 0.316, 3.806], [0.163, 5.67, 2.269], [3.353, 8.488, 0.471]], "O": [[0.941, 2.053, 4.802], [7.657, 8.443, 8.177], [1.376, 9.443, 4.379], [6.984, 3.662, 6.815], [3.88, 2.062, 4.469], [5.256, 4.691, 1.858], [2.753, 3.507, 6.241], [3.267, 3.366, 0.734], [2.087, 4.108, 8.652], [7.464, 5.804, 8.47], [1.452, 1.065, 2.425], [9.567, 3.646, 9.476], [4.014, 0.996, 2.222], [5.104, 4.558, 4.466], [9.922, 3.818, 5.825], [1.741, 5.804, 6.353], [9.227, 1.825, 4.223], [6.686, 6.905, 0.044], [0.361, 3.778, 3.03], [4.576, 1.379, 10.436], [0.796, 7.51, 2.794], [8.109, 4.304, 3.227], [2.179, 5.426, 3.686], [6.287, 2.511, 9.212], [5.247, 1.706, 6.899], [4.811, 4.834, 9.828], [3.232, 1.661, 8.17], [5.891, 10.353, 8.574], [9.051, 6.202, 1.289], [2.285, 8.407, 6.728], [7.773, 0.715, 2.747], [2.577, 9.359, 2.115], [3.656, 7.424, 4.315], [1.623, 7.953, 9.84], [7.273, 4.219, 0.247], [7.683, 5.797, 5.615], [3.089, 6.268, 8.586], [0.203, 9.729, 0.788], [9.803, 9.867, 2.963], [8.531, 1.847, 7.32], [0.954, 5.247, 0.555], [9.96, 6.788, 8.496], [4.72, 8.118, 9.498], [0.47, 1.695, 7.463], [8.492, 8.767, 0.031], [6.938, 9.25, 3.313], [10.358, 5.858, 4.429], [9.354, 0.859, 9.821], [1.156, 2.027, 10.166], [3.386, 6.546, 1.171], [9.846, 0.091, 6.054], [0.251, 9.848, 8.328], [5.615, 8.176, 6.474], [8.124, 8.45, 5.387], [6.988, 0.146, 0.52], [4.83, 5.38, 7.019], [5.971, 6.774, 3.118], [10.615, 7.84, 6.262], [4.673, 9.976, 3.98], [9.67, 1.953, 1.544], [6.106, 2.405, 2.267], [2.596, 10.264, 10.202], [7.082, 0.08, 5.993], [6.719, 2.363, 4.639], [2.763, 0.39, 5.911], [5.151, 9.174, 1.116]]}}, "run_times": ["melt and quench on the learned potential PET-MAD-S 1.6 (with VASP's single points, to correct its pressure), 4 runs (98 to 103 atoms): 2,919 to 6,478 s each on 4 vCPUs (AMD EPYC, Intel Xeon).", "r²SCAN+rVV10 relaxation in VASP, 6 runs (98 to 103 atoms): 214 to 1,431 s each on 16 vCPUs (AMD EPYC, Intel Xeon).", "r²SCAN response to a field in VASP, 4 runs (98 to 103 atoms): 679 to 1,940 s each on 16 vCPUs (AMD EPYC).", "r²SCAN+rVV10 force constants in VASP, 4 runs (98 to 103 atoms): 515 to 835 s each on 16 vCPUs (AMD EPYC, Intel Xeon).", "r²SCAN+rVV10 elastic constants in VASP, 6 runs (98 to 103 atoms): 656 to 1,142 s each on 16 vCPUs (AMD EPYC, Intel Xeon).", "HSE06 levels in VASP, 4 runs (98 to 103 atoms): 139 to 243 s each on 16 vCPUs (AMD EPYC, Intel Xeon).", "r²SCAN optical spectrum in VASP, 4 runs (98 to 103 atoms): 424 to 606 s each on 16 vCPUs (AMD EPYC, Intel Xeon).", "melt and quench on the learned potential PET-MAD-S 1.6, 2 runs (103 atoms): 4,311 to 4,903 s each on 4 vCPUs (Intel Xeon)."]}